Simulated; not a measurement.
{"formula": "Bi2Te7Cl8", "space_group": "P-1", "property": "refractive index and optical absorption", "method": {"name": "r²SCAN with spin–orbit coupling, by independent particles, with the shift that would give HSE06's gap without the coupling, and without excitons, local fields or phonons", "program": "dft", "known_error": "In our tests it missed 15 measured gaps of compounds of Tl, Pb or Bi by 0.4 eV on average, mostly too low, and eight refractive indices were 4% too high."}, "notes": ["Each transition is smeared by 0.1 eV, which limits how well an onset is placed.", "Local fields would lower the index and the absorption most for light polarised perpendicular to its chains.", "The onsets share the error of HSE06's gap. In our tests on 150 semiconductors to which it gave 1 to 4 eV, HSE06 missed the measured gap by 0.3 eV on average, and was up to about 1 eV too narrow in ionic ones."], "caution": "Some of these results are doubtful; see the notes after them.", "structure": {"cell": {"a": 5.465, "b": 13.225, "c": 14.913, "alpha": 102.71, "beta": 95.05, "gamma": 96.7}, "sites": [["Bi", "2i", 0.0849, 0.4078, 0.1108], ["Bi", "2i", 0.199, 0.7404, 0.2245], ["Te", "2i", 0.0587, 0.651, 0.5462], ["Te", "2i", 0.1688, 0.9616, 0.6512], ["Te", "2i", 0.1835, 0.0158, 0.9332], ["Te", "2i", 0.2266, 0.159, 0.4676], ["Te", "2i", 0.3589, 0.4911, 0.5723], ["Te", "2i", 0.4452, 0.8514, 0.9379], ["Te", "2i", 0.4695, 0.8112, 0.6691], ["Cl", "2i", -0.0005, 0.759, 0.8086], ["Cl", "2i", 0.096, 0.5483, 0.2801], ["Cl", "2i", 0.1572, 0.2638, 0.9602], ["Cl", "2i", 0.2064, 0.8506, 0.3911], ["Cl", "2i", 0.284, 0.5781, 0.0559], ["Cl", "2i", 0.3497, 0.9212, 0.1883], ["Cl", "2i", 0.351, 0.2764, 0.729], ["Cl", "2i", 0.465, 0.6001, 0.8291]], "relaxed_in": "r²SCAN+rVV10", "starting_structure": "a measured one from the Crystallography Open Database"}, "values": {"refractive_index_at_long_wavelengths": 2.96, "electronic_permittivity": 8.78, "refractive_index_at_589_nm": 3.39, "refractive_index_at_589_nm_by_polarisation": {"at 13° from c": 2.77, "at 23° from a": 3.53, "at 21° from b": 3.81}, "birefringence_at_long_wavelengths": 0.739, "birefringence_at_589_nm": 1.039, "abbe_number": null, "onset_of_direct_absorption_at_1_per_μm_eV": 1.01, "onset_above_band_gap_eV": 0.0, "onset_of_direct_absorption_at_10_per_μm_eV": 1.97, "direct_absorption_at_589_nm_per_μm": 18, "efficiency_of_an_ideal_solar_cell_0.5_μm_thick_by_direct_absorption_percent": 29.6}, "ground_state": {"method": "r²SCAN+rVV10", "program": "dft", "energy_above_hull_meV_per_atom": 0, "magnetic_order": "none"}, "notes_on_the_results": {"notes": ["Every transition is moved up by 0.36 eV, which without the coupling would make the least direct gap 1.08 eV, as in HSE06. The coupling narrows r²SCAN's least direct gap by 0.08 eV, to 0.64 eV, which the shift makes 1.01 eV. The band gap is taken as 1.01 eV too, since the change in r²SCAN's would leave the one in HSE06 at 1.02 eV, above that direct gap.", "The absorption at 589 nm is rough: near that height above the edge, a sum on this k-mesh without the coupling is up to 40% off the converged absorption. The absorption that is given below without the coupling is the converged one.", "Some polarisation reaches 1 per μm at 1.01 eV, and at 1.61 eV all of them do, a spread of 0.60 eV. The first polarisation lies at 10° from a and the last at 36° from b, 84° apart.", "Up to 8 eV, the mean ε₂, smoothed by 0.1 eV, has a peak of 9.5 at 3.7 eV.", "Light of 589 nm lies above the direct gap, so the index there is the real part of a complex one, which we haven't tested and which can change fast with the wavelength. The mean index doesn't rise from 656 nm to 486, where it is 3.50 and 3.30, so it has no Abbe number.", "Sunlight (AM1.5G) offers 47.8 mA/cm² above the band gap of 1.01 eV, of which a film 500 nm thick on a mirror, with no reflection at its front, absorbs 45.0. With only the radiative loss of a perfect absorber with that gap, a film's efficiency would be 29.6%.", "Without the coupling, by the same functional and shift, absorption would reach 1 per μm at 1.08 eV, which is at its band gap of 1.08 eV; the spread between polarisations would be 0.85 eV; at 589 nm the absorption would be 6.1 per μm and the index 3.63; a film's efficiency would be 30.2%.", "The remaining notes are on the crystal's structure and ground state.", "The ground state's band edges weren't searched for again with spin–orbit coupling, so its gap with that may be too wide.", "Spin–orbit coupling narrows the gap in r²SCAN+rVV10 little, if at all. In our tests on such compounds of Pb, Bi or Po, that gap was typically 20 to 30% narrower than HSE06's, which may itself be too wide."]}, "run_times": {"this_property": ["r²SCAN single point, 2 runs (34 atoms): 13 s (12 k-points) and 21 s (48 k-points) on 16 vCPUs (AMD EPYC).", "r²SCAN single point with band energies, 2 runs (34 atoms, 24 k-points): 13 s (bands at 15 k-points) and 48 s (bands at 90 k-points) on 16 vCPUs (AMD EPYC).", "HSE06 single point with band energies (34 atoms, 6 k-points, bands at 6 k-points): 59 s on 32 vCPUs (AMD EPYC).", "r²SCAN+SOC single point with band energies (34 atoms, 20 k-points, with a search for the band edges over many further k-points): 66 s on 16 vCPUs (AMD EPYC).", "r²SCAN+SOC ground state and band symmetries (34 atoms, 24 k-points): 19 min on 16 vCPUs (AMD EPYC).", "r²SCAN+SOC single point with independent-particle optics (34 atoms, 8 k-points, 64-point k-mesh for the optics, 756 bands): 10 min on 16 vCPUs (AMD EPYC).", "r²SCAN single point with independent-particle optics, 2 runs (34 atoms, 378 bands): 1.8 min (8 k-points, 64-point k-mesh for the optics) and 2.1 min (40 k-points, 20-point k-mesh for the optics, k·p interpolation between the k-points) on 16 vCPUs.", "Together these used 10 vCPU-hours."]}}